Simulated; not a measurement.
{"conductor": "CoSi2 (fluorite)", "boundary": "Σ27 (115)[1-10] symmetric tilt boundary", "disorientation_deg": 31.6, "series": ["The resistance of grain boundaries in CoSi2 (fluorite): symmetric tilt about [1-10]", "The resistance of the Σ27 (115)[1-10] symmetric tilt boundary in cubic conductors"], "method": "Landauer transmission at zero bias between two semi-infinite perfect crystals, from plane-wave PAW DFT in our DFT code, in r²SCAN, PBEsol and LAK (the meta-GGA of Lebeda, Aschebrock and Kümmel), all on one structure. The junction's potential comes from a slab of 159 atoms, with about 15 Å or more of each crystal, k-points that span 38 Å or more, a Gaussian smearing of 0.1 eV and no search for lower electronic states. The program then solved that slab again with Fermi–Dirac occupations at 300 K, on k-points that it chose for an error of 1% in the resistance (111 inequivalent ones in r²SCAN, where the table of runs counts the first run's). Each crystal's potential comes from a bulk run of its own. The plane waves fade out smoothly around 510 eV in r²SCAN, 390 eV in PBEsol and 570 eV in LAK. The conductance per area, G, is averaged over the electrons' energies at 300 K, with the atoms at rest, and is summed over 555 inequivalent k-points in r²SCAN, which the program refined. With G₁ and G₂ the perfect crystals' ballistic conductances, the specific resistance is 1/G − (1/G₁ + 1/G₂)/2, a formula that takes the arriving electrons' directions to be randomised. 1 fΩ m² is 10⁻¹⁵ Ω m².", "structure_found_by": "The clean boundary is flat, ordered and at 0 K. 881 trials on interatomic potentials, ranked by the learned potential PET-MAD, proposed its forms, at the crystal's own composition. r²SCAN relaxed the best in a periodic bicrystal, whose boundaries are about 13 Å apart, and this is the lowest that ended soundly, or the simplest that ties with it. It was then set between two perfect crystals at r²SCAN's lattice, which were held at the offset of that bicrystal's grains, and r²SCAN relaxed the 25 Å between them again, in a slab with about 7 Å or more of each.", "tests": "On 15 ordered grain boundaries in 11 conductors, 25 Å of each crystal in the slab changed the resistance by at most 0.5%. Relaxing a region about 10 Å thicker around each of those boundaries changed its resistance by at most 2%. As a second code, SIESTA with TBtrans repeated 200 of our smaller ordered boundaries in PBEsol, on the same structures and by the same formula. Of those, 95 had a guest, and 183 were drawn at random. It gave no result on 2 more. Our DFT code's whole resistance differed from SIESTA's by a median 1.3%, and by at most 20%.", "lab_check": "We found no usable measurement of the resistance of a boundary or fault in such a compound. On elemental metals' clean boundaries this method missed its lab check, as in earlier studies, since real polycrystals resisted up to several times as much.", "results": {"r²SCAN": {"specific_resistance_fOhm_m2": 1.33, "conductance_per_fOhm_m2": 0.3856, "perfect_crystal's_ballistic_conductance_per_fOhm_m2": 0.795, "percent_of_channels_reflected": 51.5, "program's_estimate_of_the_k_sum's_error_in_the_conductance_percent": 0.7}, "PBEsol": {"specific_resistance_fOhm_m2": 1.32, "conductance_per_fOhm_m2": 0.39, "perfect_crystal's_ballistic_conductance_per_fOhm_m2": 0.804, "percent_of_channels_reflected": 51.5, "program's_estimate_of_the_k_sum's_error_in_the_conductance_percent": 0.7}, "LAK": {"specific_resistance_fOhm_m2": 1.35, "conductance_per_fOhm_m2": 0.3819, "perfect_crystal's_ballistic_conductance_per_fOhm_m2": 0.787, "percent_of_channels_reflected": 51.5, "program's_estimate_of_the_k_sum's_error_in_the_conductance_percent": 0.6}}, "range_across_methods_as_percent_of_their_mean": 2.0, "resistivity_that_one_such_boundary_across_a_line_every_10_nm_would_add_uOhm_cm": {"r²SCAN": 13.3, "PBEsol": 13.2, "LAK": 13.5}, "copper_calculated_likewise": {"boundary": "Σ5 (210)[001] symmetric tilt boundary", "specific_resistance_fOhm_m2": {"r²SCAN": 0.142, "PBEsol": 0.14, "LAK": 0.146}, "this_boundary's_over_that": {"r²SCAN": 9.4, "PBEsol": 9.4, "LAK": 9.2}}, "the_boundary": {"about": "In r²SCAN, for the clean boundary in the periodic bicrystal. A bond joins unlike atoms within 2.88 Å. An atom is disturbed if its neighbours lie, as a root mean square, over a tenth of the shortest bond from their places in either grain.", "lattice_constants_A": [5.316, 5.316, 5.316], "energy_J_m2": 1.017, "excess_volume_A3_per_A2": 0.32, "repeat's_area_A2": 36.7, "the_boundary's_plane_is": "a mirror", "disturbed_atoms_per_nm2": 40.9, "net_bonds_missing_per_nm2": 5.4, "shortest_distances_A": {"bicrystal": {"Co–Co": 2.47, "Co–Si": 2.2, "Si–Si": 2.3}, "bulk": {"Co–Co": 3.76, "Co–Si": 2.3, "Si–Si": 2.66}}}, "its_electrons": {"method": "r²SCAN", "percent_reflected_at_0.15_eV_below_the_Fermi_level_at_it_and_0.15_eV_above": [51, 52, 52], "least_and_most_Bader_charge_e": {"between_the_crystals": {"Si": [0.25, 0.68], "Co": [-1.26, -0.8]}, "in_the_lower_crystal": {"Si": 0.58, "Co": -1.16}}}, "structure": {"repeat_in_the_plane_A": [[3.7587, 0.0, 0.0], [1.8793, 9.7653, 0.0]], "lower_crystal": {"fills_the_heights_below_A": 0.288, "vectors_A": [[-3.7587, 0.0, 0.0], [1.8793, -9.7653, 0.0], [0.0, 3.6168, 1.023]], "atoms_A": [["Co", 0.94, 4.883, 6.298], ["Si", 0.94, 6.329, 8.089], ["Si", 0.94, 9.223, 11.669]]}, "atoms_between_A": [["Si", 4.698, 8.491, 0.42], ["Si", 0.94, 0.542, 0.922], ["Co", 4.698, 6.325, 1.187], ["Si", 2.819, 2.351, 1.439], ["Si", 0.94, 4.158, 1.951], ["Co", 2.819, 0.175, 2.198], ["Si", 2.819, 5.968, 2.465], ["Si", 4.698, 7.774, 2.976], ["Co", 2.819, 3.799, 3.238], ["Si", 2.819, 9.571, 3.474], ["Si", 2.819, 1.62, 3.981], ["Co", 2.819, 7.414, 4.259], ["Si", 0.94, 3.438, 4.512], ["Si", 2.819, 5.249, 5.031], ["Co", 0.94, 1.242, 5.254], ["Si", 4.698, 7.061, 5.55], ["Si", 2.819, 8.837, 6.069], ["Co", 0.94, 4.902, 6.317], ["Si", 2.819, 0.858, 6.514], ["Si", 0.94, 2.722, 7.003], ["Co", 4.698, 8.468, 7.372], ["Si", 2.819, 4.552, 7.601], ["Si", 4.698, 6.302, 8.174], ["Co", 2.819, 2.353, 8.244], ["Si", 2.819, 8.122, 8.673], ["Si", 2.819, 0.205, 9.069], ["Si", 0.94, 1.99, 9.46], ["Co", 2.819, 5.931, 9.482], ["Si", 2.819, 3.729, 10.101], ["Co", 2.819, 9.697, 10.448], ["Si", 4.698, 5.503, 10.835], ["Si", 2.819, 7.347, 11.239], ["Co", 0.94, 3.151, 11.367], ["Si", 4.698, 9.156, 11.447], ["Si", 0.94, 0.95, 12.597], ["Si", 2.819, 3.142, 12.597], ["Co", 4.698, 7.117, 12.597], ["Si", 4.698, 9.156, 13.746], ["Co", 0.94, 3.151, 13.827], ["Si", 2.819, 7.347, 13.954], ["Si", 4.698, 5.503, 14.359], ["Co", 2.819, 9.697, 14.745], ["Si", 2.819, 3.729, 15.093], ["Co", 2.819, 5.931, 15.712], ["Si", 0.94, 1.99, 15.734], ["Si", 2.819, 0.205, 16.124], ["Si", 2.819, 8.122, 16.521], ["Co", 2.819, 2.353, 16.949], ["Si", 4.698, 6.302, 17.02], ["Si", 2.819, 4.552, 17.592], ["Co", 4.698, 8.468, 17.822], ["Si", 0.94, 2.722, 18.191], ["Si", 2.819, 0.858, 18.68], ["Co", 0.94, 4.902, 18.877], ["Si", 2.819, 8.837, 19.125], ["Si", 4.698, 7.061, 19.644], ["Co", 0.94, 1.242, 19.94], ["Si", 2.819, 5.249, 20.163], ["Si", 0.94, 3.438, 20.682], ["Co", 2.819, 7.414, 20.935], ["Si", 2.819, 1.62, 21.212], ["Si", 2.819, 9.571, 21.72], ["Co", 2.819, 3.799, 21.956], ["Si", 4.698, 7.774, 22.218], ["Si", 2.819, 5.968, 22.728], ["Co", 2.819, 0.175, 22.995], ["Si", 0.94, 4.158, 23.242], ["Si", 2.819, 2.351, 23.755], ["Co", 4.698, 6.325, 24.007], ["Si", 0.94, 0.542, 24.272], ["Si", 4.698, 8.491, 24.774]], "upper_crystal": {"fills_the_heights_above_A": 24.905, "vectors_A": [[3.7587, 0.0, 0.0], [-1.8793, 9.7653, 0.0], [0.0, -3.6168, 1.023]], "atoms_A": [["Co", 0.94, 4.883, 18.895], ["Si", 0.94, 3.436, 20.686], ["Si", 0.94, 0.543, 24.266]]}}, "run_times": ["r²SCAN relaxation between two leads, in our DFT code (113 atoms): 16 s on one H200.", "r²SCAN transmission in our DFT code (159 atoms): 216 s on one H200.", "PBEsol transmission in our DFT code (159 atoms): 183 s on one H200.", "LAK transmission in our DFT code (159 atoms): 261 s on one H200."]}